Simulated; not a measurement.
{"formula": "Ni7GeSb2P2", "space_group": "I4/mmm", "property": "optical response and colour of a metal", "method": {"name": "r²SCAN", "program": "dft", "known_error": "In our tests on 21 metals, its reflectance near 633 nm missed the measured one by 4 percentage points in the median, but by 19 to 28 in copper, TiN and AuAl₂, and in an earlier test by 38 in VN."}, "notes": ["The spectrum is that of independent particles, without local fields or spin–orbit coupling. The free electrons' damping isn't calculated, but taken as 0.1 eV. The transitions between bands are smeared by 0.1 eV, and their lifetimes, which would smooth peaks and dips, are left out.", "A reflectance is a flat surface's at normal incidence, and the colour is that of its mirror reflection in daylight. They and ε are means over polarisations. The film is free-standing and has that mean ε, and the sunlight is AM1.5G. The sphere is far smaller than the wavelength, and a value for a range is a mean over photon energy.", "The lowest plasmon is taken as the first energy at which ε₁ rises through zero with an ε₂ under 2, or under 5 if that zero is sharp. The strongest peak of energy loss can lie far higher. Over 8 eV ε₁ often grazes zero, so the plasmon can be many eV wide, and another zero could have counted. Its energy hasn't been tested against measurement."], "values": {"unscreened_plasma_energy_of_free_electrons_eV": 4.35, "least_unscreened_plasma_energy_over_polarisations_eV": 1.33, "polarisation_of_plasmon_and_onset": "across c", "lowest_plasmon_eV": 18.57, "interband_onset_eV": null, "reflectance_percent": {"450 nm": 57, "550 nm": 64, "633 nm": 66, "650 nm": 66}, "permittivity_at_633_nm": {"ε1": -10, "ε2": 22}, "interband_ε2": {"0.5 eV": 61, "0.75 eV": 55, "1 eV": 40, "1.25 eV": 51, "1.5 eV": 41, "2 eV": 21, "3 eV": 10, "5 eV": 7.5}, "plasmonic_quality_−ε1/ε2_at_633_nm": 0.47, "colour_CIELAB": {"L*": 84, "a*": -1, "b*": 6, "C*": 6}, "sunlight_absorbed_by_an_opaque_piece_percent": 33, "daylight_through_a_10_nm_film_percent": 22, "width_of_hyperbolic_range_eV": 0.14, "absorption_of_a_small_sphere_in_water_um2_per_um3": {"400 to 700 nm": 17, "700 to 1350 nm": 3.2}, "mean_interband_ε2_from_800_to_2500_nm": 50}, "structure": {"cell": {"a": 3.573, "c": 27.168}, "sites": [["Ni", "2a", 0, 0, 0], ["Ni", "4e", 0, 0, 0.1925], ["Ni", "8g", 0, 0.5, 0.0654], ["Ge", "2b", 0, 0, 0.5], ["Sb", "4e", 0, 0, 0.2892], ["P", "4e", 0, 0, 0.1124]], "relaxed_in": "r²SCAN", "starting_structure": "a calculated one from the Alexandria database"}, "ground_state": {"method": "r²SCAN", "program": "dft", "energy_above_hull_meV_per_atom": 87, "magnetic_order": "none"}, "notes_on_the_results": {"notes": ["The free electrons' plasma energy is 4.35 eV (5.2 across c and 1.3 along c). The plasmon is given for light polarised across c, where the crystal conducts best. With the transitions between bands, the lowest plasmon lies at 18.57 eV, where that polarisation's ε₁ rises through zero and ε₂, with the free electrons' part, is 0.66.", "Up to 8 eV, the mean ε₂ of the transitions between bands has a local peak of 53 at 1.3 eV. For light polarised across c, the ε₂ of the transitions between bands is already over 1 at 0.3 eV, the lowest energy that is looked at, so no onset is given. A clear window, in which it stays under 1 just above the plasmon, is looked for only where the plasmon lies under 5 eV.", "At 633 nm, by axis, ε is −14 + 21i across c and −2.5 + 25i along c. Depending on the polarisation, it reflects 70% across c and 59% along c, a contrast of 11 points.", "The absorption of a small sphere of it in water has no strong, clear peak between 0.5 and 5 eV, but rises to 63 μm² per μm³ by 5 eV. The sphere's plasmon needs ε₁ near −3.5 and a small ε₂.", "From 0.3 eV, the lowest energy that is looked at, to 0.44 eV the crystal is hyperbolic: ε₁ is negative for one polarisation and positive for another, and in both larger in size than ε₂. The loss matters least at 0.30 eV, where ε is −231 + 178i across c and 53 + 38i along c. Its upper end is set by the negative ε₁, and just beyond it ε is −105 + 105i across c."]}, "run_times": {"this_property": ["r²SCAN single point with independent-particle optics (12 atoms, 324 k-points, 162-point k-mesh for the optics, 182 bands, k·p interpolation between the k-points): 3.0 min on 4 vCPUs (Intel Xeon)."]}}